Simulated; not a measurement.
{"formula": "Zn2BrCl3", "space_group": "Pmm2", "property": "band gap", "method": {"name": "HSE06, without phonons or spin–orbit coupling, but for the values that name the coupling", "program": "dft"}, "notes": ["Coordinates of k are in the reciprocal axes of the conventional cell."], "structure": {"cell": {"a": 3.69, "b": 3.735, "c": 10.734}, "sites": [["Zn", "1a", 0, 0, 0], ["Zn", "1d", 0.5, 0.5, 0.4847], ["Br", "1b", 0, 0.5, 0.8594], ["Cl", "1b", 0, 0.5, 0.3607], ["Cl", "1c", 0.5, 0, 0.125], ["Cl", "1c", 0.5, 0, 0.6073]], "relaxed_in": "r²SCAN+rVV10", "starting_structure": "a calculated one from the Open Quantum Materials Database"}, "values": {"band_gap_eV": 4.41, "gap_type": "indirect", "valence_top_at": "zone-boundary point k = (0, 0.5, 0)", "conduction_bottom_at": "Γ", "least_direct_gap_eV": 4.58, "least_direct_gap_at": "Γ", "band_gap_with_spin_orbit_eV": 4.4}, "ground_state": {"method": "r²SCAN+rVV10", "program": "dft", "energy_above_hull_meV_per_atom": 4, "band_gap_eV": 3.57, "magnetic_order": "none"}, "notes_on_the_results": {"notes": ["The gap with spin–orbit coupling is HSE06's, less the 0.01 eV that the coupling takes from the gap in r²SCAN on this structure."], "on_the_method": {"known_error": "In our tests on ten ionic halides to which it gave 4 to 6 eV, HSE06 was 1.1 to 2.6 eV narrower than the measured band gap."}}, "run_times": {"this_property": ["HSE06 single point with band energies (6 atoms, 36 k-points, bands at 2 k-points): 4 s on 16 vCPUs (AMD EPYC).", "r²SCAN single point, 2 runs (6 atoms): 5 s (72 k-points) and 7 s (270 k-points) on 4 vCPUs (AMD EPYC).", "r²SCAN single point with band energies, 3 runs (6 atoms, 72 k-points): from 5 s (bands at 10 k-points) to 9 s (bands at 111 k-points) on 4 vCPUs (AMD EPYC), summing to 20 s.", "r²SCAN+SOC single point with band energies (6 atoms, 72 k-points, with a search for the band edges over many further k-points): 9 s on 16 vCPUs (AMD EPYC).", "Together these used 5.6 vCPU-minutes.", "Of these, the runs added for a study of the band edges with spin–orbit coupling (methods run: r²SCAN, r²SCAN+SOC) used 4.5 vCPU-minutes.", "A calculation may also rest on runs that weren't added for it."]}}